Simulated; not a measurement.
{"formula": "Cs2KFeCl6", "space_group": "Fm-3m", "property": "electric field gradients and quadrupole couplings", "method": {"name": "r²SCAN+U+rVV10 (U = 2.5 eV on Fe)", "program": "dft", "known_error": "In our tests on 74 crystals, none a known magnet or with a U, 83 quadrupole couplings lay typically 10% from the measured ones, but small ones can be far off, and in four salts with nearly degenerate d orbitals Fe's Mössbauer splittings were mostly 1.6 to 3 times too large."}, "notes": ["The gradients are for atoms at rest. Vzz is the tensor's principal value of largest size. A coupling is the size of eQVzz/h, for the isotope's tabulated quadrupole moment Q (Stone, IAEA, INDC(NDS)-0833, 2021).", "The gradients are those of the magnetic state, whose order, uneven filling of the orbitals or slight distortion can give a site a gradient or an asymmetry that the structure's symmetry forbids. Where it makes a site's atoms differ, the largest is given. An NQR line leaves out the hyperfine field of that order, which would split it.", "The remaining notes are on the crystal's structure and ground state.", "In our tests on five chlorides and bromides, the gap in r²SCAN with a U was up to 1.5 eV too narrow.", "r²SCAN+U+rVV10 can choose the wrong magnetic order, or give one to a crystal that really has none."], "values": {"sites": {"Cs": {"Vzz_1e21_V_per_m2": 0.0}, "K": {"Vzz_1e21_V_per_m2": 0.017, "asymmetry": 0.0, "isotope": "39K", "quadrupole_coupling_size_MHz": 0.025, "highest_NQR_line_MHz": 0.012}, "Fe": {"Vzz_1e21_V_per_m2": 0.0}, "Cl": {"Vzz_1e21_V_per_m2": 9.8, "asymmetry": 0.0, "Vzz_axis": "along ⟨100⟩ (towards a neighbouring Fe)", "isotope": "35Cl", "quadrupole_coupling_size_MHz": 19.4, "highest_NQR_line_MHz": 9.68}}}, "structure": {"cell": {"a": 10.635}, "sites": [["Cs", "8c", 0.25, 0.25, 0.25], ["K", "4a", 0, 0, 0], ["Fe", "4b", 0.5, 0.5, 0.5], ["Cl", "24e", 0.2754, 0, 0]], "relaxed_in": "r²SCAN+U+rVV10 (U = 2.5 eV on Fe)", "starting_structure": "a calculated one from the Open Quantum Materials Database"}, "ground_state": {"method": "r²SCAN+U+rVV10", "program": "dft", "energy_above_hull_meV_per_atom": 4, "magnetic_order": "antiferromagnetic"}, "notes_on_the_results": {"notes": ["Among the atoms of Cl, Vzz lies along 3 different directions.", "By Löwdin's projections, Cl's p orbital along the axis of Vzz holds 1.78 electrons, and the two across it 1.89 each on average. These counts move charge from anions to cations, so they compare only between sites with like neighbours, and to about 0.03 electron. In our tests an imbalance of under 0.2 electron followed the gradient poorly."]}, "run_times": {"this_property": ["r²SCAN+U+rVV10 single point with electric field gradients (20 atoms, 64 k-points, spin-polarised): 29 s on 16 vCPUs (Intel Xeon).", "r²SCAN+U+rVV10 single point (20 atoms, 64 k-points, spin-polarised): 35 s on 16 vCPUs (Intel Xeon).", "Together these used 17 vCPU-minutes."]}}